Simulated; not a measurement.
{"step": "Al(acac)I2* → Al(acac)I* + I*", "abbreviations": {"acac": "acetylacetonate, C5H7O2"}, "face": "Al₃Sc(111)", "about": "Part of a network of reactions for the thermal atomic layer deposition of Al3Sc on itself. The slab was cut from the crystal at rev-vdW-DF2's lattice (a = 4.094 Å), and is 7.3 Å thick, with its lowest 50% of atoms held and Al and Sc outermost. In rev-vdW-DF2 it had the lowest surface energy of 9 endings of 5 low-index faces that aren't polar, each in its smallest cell, at chemical potentials midway between those of the film's equilibria with its two neighbouring solids. In rev-vdW-DF2's tests of this slab with Cl, CO and an adatom, a finer k-mesh than the energies' moved an energy of adsorption by up to 0.03 eV (2.3%), a wider cell (where the site was the same) by 0.04 eV (2.8%), and more held layers by 0.11 eV (7.6%), where the percentages are of those energies' mean size.", "method": "Plane-wave PAW DFT in our DFT code. rev-vdW-DF2 made the structures and vibrations, from starts that learned potentials proposed, and r²SCAN+rVV10, optB88-vdW and RPBE are single points on those structures. optB88-vdW is close kin to rev-vdW-DF2, so their agreement shows little, and RPBE has no dispersion, so it binds large fragments too weakly. A star marks what is adsorbed. Each fragment is alone in its cell on a clean face, where a film that grows is crowded and rough. Energies are electronic, with no zero-point energy unless they say so. The slab is Al84Sc28, with its lowest 56 atoms held, in a cell of 2.03 nm² by 25 Å, with a dipole correction. Its k-mesh is 2×2 shifted for structures and 2×2 shifted for energies, which are extrapolated from a Gaussian smearing of 0.2 eV. Each energy had a search for lower electronic states. rev-vdW-DF2's also tested for a magnet, and the other methods have spin only where it found one. Wavenumbers are with the slab held still, so by the reduced mass the stretch of a bond to one of its atoms is too low, by up to about half where that atom is much the lighter. Reactants and products are each at their lowest found, and apart, from runs that aren't among those timed here. Free molecules and solids were relaxed in rev-vdW-DF2 too, in cells and meshes of their own, and each method has one cutoff for them and the slab. Atoms count as bonded within 1.22 times the sum of their covalent radii plus 0.1 Å, and hollows of different stacking aren't told apart.", "search": "The learned potential PET-MAD began 18 scans and 40 guesses with the bonds half made, and refined the lowest, which it also tried at 24 other places. Another learned potential climbed from 32 copies of the lowest tops. DFT tried 4 of the lowest paths, and a lower one may exist. Moves between sites and conformers are taken to be faster than the step. One calculator jumped between all these structures, which is the likely cause of any warning on its trajectory's energy.", "known_errors": ["Against 15 barriers of small molecules on Ru, Rh, Ir and NiAl, derived from measurements (three are those of functionals that match molecular beams, one of them RPBE), the mean absolute error was 0.41 eV (46% of the mean size) in rev-vdW-DF2, 0.50 (55%) in r²SCAN+rVV10, 0.35 (39%) in optB88-vdW and 0.16 (18%) in RPBE. On average rev-vdW-DF2 put the 7 from the gas 0.56 eV (77%) too low, the 5 splittings on the surface 0.29 eV (31%) too low and the 3 recombinations 0.28 eV (22%) too high. In rev-vdW-DF2, 29 differences between them of over 0.2 eV (0.87 on average) were 58% off, and 86% had the right sign. So rev-vdW-DF2 missed our pass mark (0.2 eV and 25%, with differences under 50% off and 85% right in sign). RPBE met it. Trends between faces are barely tested. No measured case had a halogen, a precursor or a large ligand, or was on Mo or a silicide.", "In all 26 whole reactions that were checked against tabulated enthalpies (of metal halides, carbonyls and RuO₄), all four methods put the way from the gaseous precursor to the film too far uphill, by a mean 1.6 to 1.9 eV a molecule (47% to 57% of the mean size). Their spread doesn't show this error, and how it's shared among the steps is unknown.", "A random 162 steps were searched again on PET-MAD alone, about three times as hard and from another seed. In rev-vdW-DF2 its top was over 0.1 eV lower (about 14% of a typical barrier) in 24, and that much higher in 11. Only 10 of the lower ones were converged saddles that lead to the products, and those were at most 0.5 eV lower.", "As a test of the program alone, VASP made r²SCAN+rVV10 single points on the same structures for 1099 steps of smaller fragments without spin. Its barriers differed from our DFT code's by a mean 0.004 eV (0.6% of their mean size), and by at most 0.03."], "outcome": "The top is a saddle that was converged on DFT's forces, with a negative curvature along its mode. DFT relaxations from its two sides gave the structures before and after it. Those could stop at 0.05 eV/Å, so either may be a shelf and no true minimum.", "top_above_the_reactants_eV": {"rev-vdW-DF2": 0.16, "r²SCAN+rVV10": 0.18, "optB88-vdW": 0.16, "RPBE": 0.15, "range": "0.03 eV, 18% of their mean size (0.02 eV without RPBE)"}, "top_above_the_free_molecule_eV": {"rev-vdW-DF2": -2.17, "r²SCAN+rVV10": -2.11, "optB88-vdW": -2.28, "RPBE": 0.09, "range": "2.37 eV, 143% of their mean size (0.17 eV without RPBE)", "signs": "differ, but only by RPBE's"}, "reaction_energy_eV": {"rev-vdW-DF2": -0.05, "r²SCAN+rVV10": -0.11, "optB88-vdW": -0.03, "RPBE": -0.15, "range": "0.12 eV, of values near zero (0.08 eV without RPBE)", "signs": "too near zero to tell"}, "rates": {"about": "By transition-state theory, at kT/h over the highest in free energy of the top and the two sides, with no tunnelling, diffusion or count of equivalent paths. Where two fragments meet, a constant is per site, and is to be multiplied by both coverages. The adsorbate's atoms vibrate harmonically on a rigid slab, with imaginary modes and those under 50 cm⁻¹ raised to that, which understates the entropy of what is loosely bound.", "°C": [200, 300, 400], "forward": {"rev-vdW-DF2_zero_point_change_to_the_top_eV": -0.02, "rev-vdW-DF2_prefactor_over_the_top_at_300_°C_per_s": "3.1e+12", "log10_rate_constant_per_s": {"rev-vdW-DF2": [10.9, 11.2, 11.4], "r²SCAN+rVV10": [10.7, 11.0, 11.2], "optB88-vdW": [10.9, 11.2, 11.4], "RPBE": [11.0, 11.3, 11.5], "range": [0.3, 0.3, 0.3], "range_without_RPBE": [0.2, 0.2, 0.2]}}, "backward": {"rev-vdW-DF2_zero_point_change_to_the_top_eV": -0.01, "rev-vdW-DF2_prefactor_over_the_top_at_300_°C_per_s": "2.5e+12", "log10_rate_constant_per_s": {"rev-vdW-DF2": [10.3, 10.7, 10.9], "r²SCAN+rVV10": [9.4, 9.9, 10.3], "optB88-vdW": [10.4, 10.8, 11.0], "RPBE": [9.3, 9.9, 10.3], "range": [1.1, 0.9, 0.7], "range_without_RPBE": [1.0, 0.9, 0.7]}}, "from_the_gas": {"about": "Of an ideal gas that is trapped at every collision, and then either leaves or takes this step, on 15 sites a nm².", "collisions_per_site_and_s_at_10_Pa": [4100.0, 3800.0, 3500.0], "log10_chance_per_collision": {"rev-vdW-DF2": [0.0, 0.0, 0.0], "r²SCAN+rVV10": [0.0, 0.0, 0.0], "optB88-vdW": [0.0, 0.0, 0.0], "RPBE": [-8.1, -7.8, -7.6], "range": [8.1, 7.8, 7.6], "range_without_RPBE": [0.0, 0.0, 0.0]}}}, "in_rev-vdW-DF2": {"apart": {"Al(acac)I2*": "Al to 2 Al and 1 Sc; O to 1 Al and 1 Sc; O to 2 Al and 1 Sc; I to 1 Sc (×2)", "Al(acac)I*": "Al to 2 Al and 1 Sc; O to 1 Al and 1 Sc; O to 2 Al and 1 Sc; I to 1 Sc", "I*": "I to 2 Al and 1 Sc"}, "along_the_path": {"before": {"eV_against_the_top_on_the_structures_mesh": -0.14, "parting_Al1–I16_Å": 2.72, "bonded": "Al to 2 Al and 1 Sc; O to 2 Al and 1 Sc; O to 1 Al and 1 Sc; I to 1 Sc (×2)"}, "top": {"eV_against_the_top_on_the_structures_mesh": 0.0, "parting_Al1–I16_Å": 3.45, "bonded": "Al to 2 Al and 1 Sc; O to 2 Al and 1 Sc; O to 1 Al and 1 Sc; I to 1 Al and 1 Sc; I to 1 Sc"}, "after": {"eV_against_the_top_on_the_structures_mesh": -0.08, "parting_Al1–I16_Å": 4.71, "bonded": "Al to 2 Al and 1 Sc; O to 2 Al and 1 Sc; O to 1 Al and 1 Sc; I to 2 Al and 1 Sc; I to 1 Sc"}}, "at_the_top": {"bonds_to_the_slab_Å": {"Al1–Al(s)": [2.6, 2.83], "Al1–Sc(s)": [3.0], "O7–Al(s)": [1.96, 2.06], "O7–Sc(s)": [2.2], "O15–Al(s)": [1.89], "O15–Sc(s)": [2.16], "I16–Sc(s)": [2.97], "I16–Al(s)": [3.01], "I17–Sc(s)": [3.27]}, "own_bonds_Å": {"Al1–C6": 2.07, "C2–C6": 1.52, "C6–O7": 1.5, "C6–C8": 1.48, "C8–C10": 1.35, "C10–C11": 1.49, "C10–O15": 1.39, "Al1–I17": 2.58}, "bader_charge_e": -2.84, "bader_charges_e": {"Al1": 0.96, "C2": 0.02, "C6": -0.18, "O7": -1.43, "C8": -0.05, "C10": 0.46, "C11": 0.03, "O15": -1.39, "I16": -0.62, "I17": -0.72}, "work_function_eV": {"clean": 4.43, "with_it": 4.16}, "d_band_centre_of_the_bonded_atoms_when_clean_eV": 1.96, "largest_move_of_a_slab_atom_Å": 0.3, "wavenumbers_cm-1": "36i 26 40 42 55 68 86 101 121 141 167 188 200 208 234 260 294 320 352 365 402 433 468 524 572 697 704 796 870 928 985 1009 1019 1067 1142 1160 1288 1353 1360 1411 1419 1424 1427 1630 2910 2911 2963 2979 3004 3039 3064", "structure_Å": "Al1 0.00 0.00 2.00; C2 2.36 1.62 3.17; H3 3.45 1.77 3.17; H4 2.02 1.56 4.21; H5 1.88 2.51 2.72; C6 1.99 0.34 2.44; O7 2.42 0.44 1.00; C8 2.60 -0.85 3.08; H9 2.28 -1.01 4.11; C10 3.51 -1.74 2.62; C11 4.03 -2.89 3.42; H12 3.80 -3.84 2.91; H13 3.60 -2.91 4.42; H14 5.13 -2.83 3.49; O15 4.06 -1.67 1.35; I16 -1.32 3.15 2.50; I17 -1.41 -1.80 3.20; Sc(s) -1.18 -1.83 -0.06; Al(s) -0.69 0.99 -0.30; Al(s) 1.48 -0.92 -0.23; Sc(s) 4.32 -0.01 -0.01; Al(s) 2.10 2.00 -0.14; Al(s) 3.74 -2.93 -0.02; Sc(s) -0.10 3.84 -0.11; Al(s) -2.90 2.82 -0.04"}}, "notes": ["Whatever has over nine atoms other than H is in a wider cell than the rest. Each energy is taken against its own cell's clean slab.", "No barrier was sought between the gas and its adsorbed state."], "run_times": ["a search for a fragment's poses with the learned potential PET-MAD (129 atoms): 997 s on 16 vCPUs (AMD EPYC).", "a search for a step's saddles with the learned potential PET-MAD (129 atoms): 1,394 s on 16 vCPUs (AMD EPYC).", "rev-vdW-DF2 search for a saddle and its ends in our DFT code, with the learned potential PET-MAD choosing the steps, 2 runs (129 atoms): 455 to 1,345 s each on 16 vCPUs (AMD EPYC).", "rev-vdW-DF2 relaxation of a slab in our DFT code (112 atoms): 53 s on 16 vCPUs (AMD EPYC).", "rev-vdW-DF2 single point on a slab in our DFT code, with a search for lower electronic states, 3 runs (112 to 129 atoms): 30 to 324 s each on 16 vCPUs (AMD EPYC).", "r²SCAN+rVV10 single point on a slab in our DFT code, with a search for lower electronic states, 2 runs (112 to 129 atoms): 122 to 126 s each on 16 vCPUs (AMD EPYC).", "optB88-vdW single point on a slab in our DFT code, with a search for lower electronic states, 2 runs (112 to 129 atoms): 43 to 52 s each on 16 vCPUs (AMD EPYC).", "RPBE single point on a slab in our DFT code, with a search for lower electronic states, 2 runs (112 to 129 atoms): 31 to 37 s each on 16 vCPUs (AMD EPYC).", "searches for saddles and their ends with a learned potential, and not DFT (129 atoms): 32 s on one shared H100.", "rev-vdW-DF2 force constants of an adsorbate by finite differences in our DFT code, 3 runs (129 atoms): 830 to 1,698 s each on 16 vCPUs (AMD EPYC, Intel Xeon)."]}